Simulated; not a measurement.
{"formula": "TiNiSn", "space_group": "F-43m", "property": "relaxed structure and ground state", "method": {"name": "MS2", "program": "VASP 6.6.1", "in_general": "The crystal is relaxed with density functional theory in VASP, a plane-wave PAW code, using MS2, a meta-GGA functional, with spin. DFT starts from a learned potential's guess (PET-MAD or PET-OMat) where that lies near the starting structure, and from the starting structure too where the guess goes far. A few collinear magnetic orders are tried wherever a moment survives, and the relaxation keeps the starting symmetry unless such an order lowers it. All this is at 0 K, for perfectly ordered crystals, without zero-point energy, spin–orbit coupling, a Hubbard U or long-range dispersion forces. VASP gives the energies, forces and stresses, and our own optimiser moves the atoms and the cell, with the stress corrected for the finite cutoff. In our tests, runs on one structure settled in states up to 0.17 eV per atom apart, and volumes were up to 8% too small."}, "values": {"volume_Å3_per_atom": 16.97, "density_g_per_cm3": 7.35, "formation_energy_eV_per_atom": -0.572, "band_gap_eV": 0.43, "least_direct_gap_eV": 1.28, "magnetic_order": "none"}, "structure": {"cell": {"a": 5.883}, "sites": [["Ti", "4a", 0, 0, 0], ["Ni", "4c", 0.25, 0.25, 0.25], ["Sn", "4b", 0.5, 0.5, 0.5]], "relaxed_in": "MS2", "starting_structure": "a calculated one from the Materials Project", "before_relaxation": {"space_group": "F-43m", "cell": {"a": 5.907}, "sites": [["Ti", "4a", 0, 0, 0], ["Ni", "4c", 0.25, 0.25, 0.25], ["Sn", "4b", 0.5, 0.5, 0.5]]}}, "notes_on_the_results": {"notes": ["Relaxed TiNiSn: space group F-43m, 3 atoms in the primitive cell, 16.97 Å³ per atom, 7.35 g/cm³", "Neighbours: Ti has 4 Ni at 2.55 Å and 6 Sn at 2.94 Å. Ni has 4 Ti at 2.55 Å and 4 Sn at 2.55 Å. Sn has 4 Ni at 2.55 Å and 6 Ti at 2.94 Å.", "Formation energy: −0.572 eV per atom, from hcp Ti (space group P6_3/mmc), ferromagnetic fcc Ni (space group Fm-3m) and white Sn (space group I4_1/amd; MS2 puts this form 43 meV per atom lower than grey Sn).", "Magnetism: no moments survive from a start with parallel spins.", "Band gap (MS2): 0.43 eV, indirect, from Γ to X. The least direct gap is 1.28 eV, at X."]}, "run_times": {"this_calculation": ["VASP, MS2 single point, 3 runs (3 atoms): from 59 s (7×7×7 k-mesh) to 1.9 min (8×8×8 k-mesh) on 4 vCPUs (AMD EPYC), summing to 4.3 min.", "The learned potential PET-OMat, finite-difference Hessian to precondition DFT's relaxation (3 atoms): 10 s on 4 vCPUs (Intel Xeon).", "VASP, MS2 relaxation (3 atoms, 6×6×6 k-mesh, 3 steps): 4.4 min on 4 vCPUs (Intel Xeon).", "VASP, MS2 single point with band energies (3 atoms, 7×7×7 k-mesh, bands at 127 k-points): 5.3 min on 4 vCPUs (Intel Xeon).", "Together these used 56 vCPU-minutes."]}}